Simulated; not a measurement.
{"title": "Selective deposition: a molecule's loss from a full layer of SiMe₃(NMe₂) [(dimethylamino)trimethylsilane] on hydroxylated rutile SnO₂(110), with 4.7 terminal OH and 4.7 bridging OH per nm², by heat", "notation": "A star marks what is bound to the surface. Where an atom or a bond is called the face's, it may be the layer's.", "scope": "Only a few sorts of loss were searched, and “the by-product” is whatever leaves the layer. The molecule's going back as it came isn't among them. A step that takes a proton of the face's was tried only for a molecule with one nearby. No other isomer of what leaves was searched.", "series": [{"series": "Selective deposition: a molecule's loss from a layer of SiMe₃(NMe₂) [(dimethylamino)trimethylsilane] on each surface, by heat", "what_changes": "the surface"}, {"series": "Selective deposition: a molecule's loss from a layer of each inhibitor on hydroxylated rutile SnO₂(110), with 4.7 terminal OH and 4.7 bridging OH per nm², by heat", "what_changes": "the inhibitor"}], "method": {"slab": "The slab was cut from the bulk crystal, with 4 trilayers, of which the lowest 2 are held. Water was split on it, at places that were sought with the learned potential PET-MAD and ranked in r²SCAN+rVV10. Its back has the same ending, which is held too. It carries a layer of SiC₃H₉ from SiMe₃(NMe₂), held by Si–O bonds, in place of some of the face's H (SiMe₃(NMe₂) + H* → SiC₃H₉* + C₂H₇N), with 3 in the cell, or 2.3 per nm². Learned potentials proposed that packing, and it's full by our own criterion. For each sort of loss up to three molecules were tried, from the half that the potential finds better held (or the nearest pairs, for a disulfide), and the easiest is given. A weaker one may go sooner, and the last ones later. For this record DFT relaxed all but the 90 held atoms of the slab's 216 (Sn₄₈Si₃C₉H₄₈O₁₀₈), in a periodic cell of 11.71 by 11.71 Å at 70° (1.29 nm²) that is 32.5 Å high.", "dft": "Plane-wave PAW DFT, with a cutoff of 540 eV (around which the plane waves fade out), the Γ point alone, Gaussian smearing of 0.01 eV and a dipole correction. Each gas is one molecule in a box, at the same cutoff. Structures were converged on r²SCAN+rVV10's own forces, to 0.03 eV/Å unless a doubt says otherwise, by our optimiser, in which a learned potential only chooses the next point. Each energy is then a single point with a search for lower electronic states, magnetic ones included. The values in HSE06-D3(BJ), optB88-vdW, rev-vdW-DF2 and ωB97M-V are such single points on r²SCAN+rVV10's structures, and not those methods' own minima or saddles.", "search_for_reactions": "The sorts of reaction were chosen by rule, from the molecule's groups and the face's sites. Each was searched with the potential PET-MAD (PET-MAD-S 1.6, learned from r²SCAN without spin), with D3(BJ) added, from many conformers at a few sites of each kind, by climbing from half-made bonds and by driving them. DFT followed the likeliest paths of the likeliest sorts, going by their tops and by how firmly their products are held. A product is its own path's, and a lower one may lie at another site. No barrier was searched for between the layer and a path's own start. A lower path, or another reaction altogether, may exist.", "warnings": "The optimiser's points go through the program's interface for dynamics, which can warn of a trajectory's energy whenever the search jumps to an unrelated structure. A real change of electronic state at a given structure shows against its single point, and is then listed as a doubt.", "states": "All of these are r²SCAN+rVV10's, unless a key names another method. An atom's number is its place in the cell, and a bonded neighbour is any atom within about 1.3 times the sum of the covalent radii, which at a saddle can be a mere contact. Energies count from the surface before the step, with any arriving gas far away. A slab's gap and edges are those of the whole thin slab at its k-points, surface states and underside included, so they aren't the material's own. Where a molecule has no bound empty level, its LUMO is a state of its box. The dipole is the whole cell's, and is positive where its positive end is on top. Positions are those of the molecule and the atoms that hold it, with the vacuum along +z."}, "known_errors": ["This method's transition states missed our check against measurements: r²SCAN+rVV10 put 18 of 19, mostly of small molecules on silicon and metals, lower against the gas than experiments do, and was off by 0.38 eV on average (76% of their mean size, or 3.7 decades in a rate at 250 °C), and rev-vdW-DF2 by 0.30 eV (59%). A second check judged r²SCAN+rVV10's mean errors by pass marks that we fixed beforehand. Its measurements are mostly of small molecules, and its desorptions mostly of weakly bound ones, near 200 K. The 55 free-energy barriers to desorption from metals were 22% off, mostly too high, which passes, but is no better than guessing one value for all (rev-vdW-DF2 was 30% off, mostly too low, and misses). Without Au and Ag r²SCAN+rVV10's error is 32%, which would miss. The 31 on bare oxides and graphite were 18% off, which passes (rev-vdW-DF2 was 29% off, and misses). The 20 prefactors of desorption were 1.5 decades off, mostly too high, which only just passes, but is no better than guessing one value for all. The 16 free-energy barriers to a first reaction on metals were 26% off, mostly too low, which misses (rev-vdW-DF2 was 26% off, mostly too low, and misses). The 14 free-energy barriers to a layer's decomposition on metals were 51% off, mostly too high, which misses, and is no better than guessing one value for all (rev-vdW-DF2 was 50% off, and misses). The worst was four times too high, in a perfect layer that left its fragments no free site, and 3 more layers gave no value. The 10 chances that a precursor reacts at a collision were 4.2 decades off, too high in 8, which misses, and is no better than guessing one value for all (rev-vdW-DF2 was 4.0 decades off, too high in 8, and misses). About half of those references are our estimates from the dose that saturates a face, whereas the calculation is for its best site. The 12 chances that H₂ or CH₄ reacts at a collision with a metal were 1.6 decades off, too high in 12, which passes (rev-vdW-DF2 was 1.0 decades off, too high in 10, and passes). The 43 full layers' densities were 27% off, which misses. On metals the outcome was right for 42 of 43 molecules that react on heating, and 18 of 27 that leave whole, which misses. Another 5 of its slowest cases hadn't ended. No rate was checked for a precursor of Mo, Ru or Hf, on a native oxide, or for any precursor on a layer.", "Outside the rates, energies are electronic ones, extrapolated to no smearing, with no zero-point, thermal or entropy terms and no spin–orbit coupling. They hold for this slab and coverage, and the slab's size wasn't varied for this case.", "The layer is one small, perfect patch, and its neighbours' rearranging adds noise to every energy. A molecule beside a gap, a step or an earlier loss may go much sooner. One that has made further bonds to the face or to its neighbours, which this layer leaves out, may go much later.", "These are calculated steps on ideal slabs, and no forecast of whether or where a film grows, even where the methods agree. A rule that we built on such steps called 22 of 50 published cases of selective deposition rightly (44%), where always saying “no selectivity” gets 25."], "doubts": ["Binding on this face changes with the number of layers. On the bare slab, split water is bound about 0.1 eV (6%) more weakly than with five or six."], "reactions": [{"sort": "leaving with a proton of the face's", "equation": "C₃H₉OSi* + H* → C₃H₁₀OSi", "reacting_bonds": {"where_the_path's_search_began": "with the proton of an OH bonded to two Sn, for the first molecule that was tried", "bonds_to_form": ["H164–O170"], "bonds_to_break": ["O158–H164"], "bonds_free_to_break_or_stay": ["O170–Sn141"]}, "outcome": "No saddle was found. The path rose to a shallow minimum 0.15 eV above its start. So as far as it was followed, the step needs only the rise to the products apart. The rest of the way to the gas wasn't calculated.", "values": [{"quantity": "reaction energy with all the products on the surface, from the surface before it", "eV": {"r²SCAN+rVV10": 0.34, "HSE06-D3(BJ)": 0.34, "optB88-vdW": 0.29, "rev-vdW-DF2": 0.28, "ωB97M-V": 0.37}, "agreement": "The slab's 5 methods with dispersion agree on the sign, and span 0.09 eV, or 26% of r²SCAN+rVV10's value."}, {"quantity": "reaction energy with the by-product in the gas, from the surface before it", "eV": {"r²SCAN+rVV10": 2.5, "HSE06-D3(BJ)": 2.55, "optB88-vdW": 2.47, "rev-vdW-DF2": 2.2, "ωB97M-V": 2.59}, "agreement": "The slab's 5 methods with dispersion agree on the sign, and span 0.39 eV, or 16% of r²SCAN+rVV10's value."}, {"quantity": "desorption energy of the by-product, which includes the surface's relaxation afterwards, with no barrier searched for", "eV": {"r²SCAN+rVV10": 2.16, "HSE06-D3(BJ)": 2.21, "optB88-vdW": 2.17, "rev-vdW-DF2": 1.92, "ωB97M-V": 2.22}, "agreement": "The slab's 5 methods with dispersion agree on the sign, and span 0.30 eV, or 14% of r²SCAN+rVV10's value."}], "states": [{"state": "the path's start", "is": "a minimum", "energy_eV": 0.19, "lengths_Å": {"H164–O170": 1.7, "O158–H164": 1.01, "O170–Sn141": 1.99}}, {"state": "the path's end", "is": "a minimum", "energy_eV": 0.34, "lengths_Å": {"H164–O170": 1.06, "O158–H164": 1.48, "O170–Sn141": 2.13}, "bonded_neighbours_Å": {"Sn141": "O123 2.05, O136 2.05, O133 2.05, O155 2.07, O156 2.08, O170 2.13", "O158": "Sn148 2.03, Sn146 2.03", "H164": "O170 1.06", "O170": "H164 1.06, Si204 1.70, Sn141 2.13"}, "bader_charges_e": {"Sn141": 2.62, "O158": -1.27, "H164": 0.65, "O170": -1.47}, "gap_eV": {"r²SCAN+rVV10": 1.91, "HSE06-D3(BJ)": 2.78}, "dipole_e_Å": 0.36}, {"state": "the surface after the step", "is": "a minimum", "bonded_neighbours_Å": {"Sn141": "O123 1.97, O133 2.01, O136 2.01, O156 2.05, O155 2.05", "O158": "Sn148 1.98, Sn146 1.98"}, "bader_charges_e": {"Sn141": 2.55, "O158": -1.23}, "gap_eV": {"r²SCAN+rVV10": 1.71, "HSE06-D3(BJ)": 2.59}, "band_edges_from_the_vacuum_eV": {"r²SCAN+rVV10": {"highest_filled": -6.75, "lowest_empty": -5.04}, "HSE06-D3(BJ)": {"highest_filled": -7.42, "lowest_empty": -4.83}}, "dipole_e_Å": 0.13}, {"state": "the leaving gas", "is": "a molecule of SiC₃H₁₀O", "lengths_Å": {"H164–O170": 0.96}, "bonded_neighbours_Å": {"H164": "O170 0.96", "O170": "H164 0.96, Si204 1.66"}, "bader_charges_e": {"H164": 0.58, "O170": -1.43}, "homo_lumo_gap_eV": {"r²SCAN+rVV10": 6.59, "HSE06-D3(BJ)": 6.98}}], "positions_Å": {"the surface after the step": "O123 9.84 2.67 16.36; O133 7.77 2.95 18.38; O136 10.29 4.72 18.36; Sn141 9.77 2.77 18.33; Sn146 6.57 4.67 18.53; Sn148 9.08 6.43 18.53; O155 9.23 0.82 18.69; O156 11.79 2.61 18.69; O158 7.86 5.50 19.78"}}], "rates": {"about": "Rates are by transition-state theory, from each named method's energies on r²SCAN+rVV10's structures, with a value for each temperature. The spread is the range of the methods' logarithms. rev-vdW-DF2 and optB88-vdW are close kin, so their agreement shows little. Gases are ideal, with their translation, rigid rotation, symmetry number and spin. Calculated vibrations are r²SCAN+rVV10's harmonic ones, of the whole molecule and of the surface's light atoms that it engages. A small imaginary one counts as real, and any under 50 cm⁻¹ is raised to that. Every site is taken to cover 0.2 nm², to match the calculated one, to ignore its neighbours and to trap each molecule that strikes it while it's empty. Desorption follows from that by detailed balance. “At once” marks a constant over kT/h, about 10¹³ s⁻¹, where this theory fails and no spread is given. A reaction's rate is how fast an unreacted site is converted for good, if that were its only reaction. A layer's group that leaves as a molecule counts as lost only once it's in the gas. Tunnelling, other conformers and a weakly bound molecule's free gliding are left out, so the spread isn't the whole error. These are single steps on an ideal face, and not rates of growth.", "celsius": [150, 250, 350, 450], "reactions": [{"equation": "C₃H₉OSi* + H* → C₃H₁₀OSi", "note": "Its energy rises all the way to its products, with no transition state.", "vibrations": "calculated", "desorption_of_its_by_product": {"log10_prefactor_per_second_at_250_C": 18.8, "arrhenius_activation_energy_eV_at_250_C": {"r²SCAN+rVV10": 2.1, "rev-vdW-DF2": 1.86, "optB88-vdW": 2.11, "HSE06-D3(BJ)": 2.14, "ωB97M-V": 2.16}, "log10_rate_constant_per_second": {"r²SCAN+rVV10": [-6.2, -1.4, 1.8, 4.1], "rev-vdW-DF2": [-3.3, 0.9, 3.8, 5.8], "optB88-vdW": [-6.4, -1.5, 1.7, 4.0], "HSE06-D3(BJ)": [-6.7, -1.8, 1.5, 3.8], "ωB97M-V": [-6.9, -2.0, 1.3, 3.7], "spread": [3.6, 2.9, 2.5, 2.1]}}, "log10_rate_per_site_per_second": {"r²SCAN+rVV10": [-9.8, -4.3, -0.6, 2.0], "rev-vdW-DF2": [-6.3, -1.5, 1.8, 4.1], "optB88-vdW": [-9.4, -4.0, -0.4, 2.2], "HSE06-D3(BJ)": [-10.4, -4.8, -1.0, 1.7], "ωB97M-V": [-10.9, -5.2, -1.4, 1.4], "spread": [4.6, 3.7, 3.2, 2.7]}}]}, "run_times": ["r²SCAN+rVV10 relaxation, with the learned potential PET-MAD choosing the steps, 2 runs (201 to 216 atoms): 65 to 252 s each on 16 vCPUs (AMD EPYC, Intel Xeon).", "r²SCAN+rVV10 single point, with a search for lower electronic states, 6 runs (201 to 216 atoms): 89 to 364 s each on 16 vCPUs (AMD EPYC, Intel Xeon).", "search for the step's paths with the learned potential PET-MAD and D3(BJ) (216 atoms): 11,827 s on 32 vCPUs (AMD EPYC).", "r²SCAN+rVV10 search for saddles and their ends in the DFT code, with the learned potential PET-MAD choosing the steps (216 atoms): 7,746 s on 16 vCPUs (Intel Xeon).", "r²SCAN+rVV10 relaxation of a molecule in the DFT code, with the learned potential PET-MAD choosing the steps (15 atoms): 156 s on 8 vCPUs (Intel Xeon).", "r²SCAN+rVV10 single point of a molecule in the DFT code, with a search for lower electronic states (15 atoms): 167 s on 8 vCPUs (Intel Xeon).", "rev-vdW-DF2 single point of a molecule in the DFT code, with a search for lower electronic states (15 atoms): 157 s on 8 vCPUs (Intel Xeon).", "optB88-vdW single point of a molecule in the DFT code, with a search for lower electronic states (15 atoms): 119 s on 8 vCPUs (Intel Xeon).", "HSE06-D3(BJ) single point of a molecule in the DFT code, with a search for lower electronic states (15 atoms): 142 s on 8 vCPUs (Intel Xeon).", "ωB97M-V single point of a molecule in the DFT code, with a search for lower electronic states (15 atoms): 401 s on 8 vCPUs (Intel Xeon).", "rev-vdW-DF2 single point, with a search for lower electronic states (216 atoms): 71 s on 16 vCPUs (AMD EPYC).", "optB88-vdW single point, with a search for lower electronic states (216 atoms): 113 s on 16 vCPUs (AMD EPYC).", "HSE06-D3(BJ) single point, with a search for lower electronic states (216 atoms): 1,303 s on 16 vCPUs (Intel Xeon).", "ωB97M-V single point, with a search for lower electronic states (216 atoms): 1,202 s on 16 vCPUs (AMD EPYC).", "rev-vdW-DF2 single points on 2 structures in the DFT code, with a search for lower electronic states (216 atoms): 510 s on 16 vCPUs (Intel Xeon).", "optB88-vdW single points on 2 structures in the DFT code, with a search for lower electronic states (216 atoms): 204 s on 16 vCPUs (Intel Xeon).", "HSE06-D3(BJ) single points on 2 structures in the DFT code, with a search for lower electronic states (216 atoms): 1,166 s on 16 vCPUs (Intel Xeon).", "ωB97M-V single points on 2 structures in the DFT code, with a search for lower electronic states (216 atoms): 2,514 s on 16 vCPUs (Intel Xeon).", "r²SCAN+rVV10 force constants by finite differences in the DFT code, 5 runs (201 to 216 atoms): 451 to 1,821 s each on 16 vCPUs (AMD EPYC, Intel Xeon).", "r²SCAN+rVV10 force constants by finite differences in the DFT code (15 atoms): 532 s on 8 vCPUs (AMD EPYC)."]}